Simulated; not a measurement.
{"formula": "WO3", "space_group": "P-42_1m", "property": "electronic permittivity and Born charges", "method": {"name": "HSE06 perturbation theory, with the ions held, on the structure from r²SCAN", "program": "dft", "known_error": "In our tests of HSE06 on 19 crystals without moments, the electronic permittivity was typically 2% from the measured one, and at worst 35% too low."}, "notes": ["The indices and the reflectance, at normal incidence, hold well below the gap and above the vibrations, and the polarisability is by Clausius and Mossotti's relation. A single permittivity is a mean over directions, and the single index and the reflectance follow from the mean electronic permittivity. The principal indices are listed lowest first, and the birefringence is their spread.", "Tensors have x along a and y in the plane of a and b, and a Born tensor is that of the atom at its site's listed position, with a row for each direction of the field. An element's sites are numbered in the structure's order.", "The values leave out spin–orbit coupling.", "The remaining notes are on the crystal's structure and ground state.", "The gap in r²SCAN is typically 20 to 30% too narrow, by our tests."], "caution": "Some of these results are doubtful; see the notes after them.", "structure": {"cell": {"a": 7.563, "c": 3.901}, "sites": [["W", "4e", 0.2309, 0.7309, 0.0598], ["O", "4e", 0.2438, 0.7438, 0.5093], ["O", "8f", 0.0057, 0.2509, 0.005]], "relaxed_in": "r²SCAN", "starting_structure": "a calculated one from the Materials Project"}, "values": {"electronic_permittivity": 4.75, "refractive_index": 2.18, "principal_refractive_indices": [2.074, 2.232, 2.232], "birefringence": 0.158, "reflectance_below_the_gap": 0.138, "electronic_polarisability_Å3_per_formula_unit": 7.4, "electronic_permittivity_tensor": [[4.98, 0, 0], [0, 4.98, 0], [0, 0, 4.3]], "born_charges_e": [{"site": "W", "mean": 8.67, "tensor": [[9.25, -0.14, 0.57], [-0.14, 9.25, 0.57], [0.15, 0.15, 7.5]]}, {"site": "O1", "mean": -2.54, "tensor": [[-1.12, -0.07, -0.46], [-0.07, -1.12, -0.46], [-0.14, -0.14, -5.39]]}, {"site": "O2", "mean": -3.06, "tensor": [[-6.85, 0.5, 0.83], [0.29, -1.29, -0.07], [0.44, -0.09, -1.06]]}]}, "measured": ["Measured on WO3 (P21/c): electronic permittivity 5 (300 K).", "Measured on WO3 (P21/c): refractive index 2.3.", "Measured on WO3 (P21/c): refractive index 2.5 (single crystal, 298 K, mean of principal indices, modified Chaulnes method).", "Measured on WO3 (P21/c): size of the birefringence 0.42 (single crystal, 298 K, maximum birefringence, modified Chaulnes method)."], "ground_state": {"method": "r²SCAN", "program": "dft", "energy_above_hull_meV_per_atom": 0, "magnetic_order": "none"}, "notes_on_the_results": {"notes": ["The field's k-mesh was a little too coarse. So the response is corrected by two thirds of the change that r²SCAN shows from that mesh to a converged one, since HSE06's electronic permittivity changed by about that share in our tests. Uncorrected, its mean is 4.68.", "The structure's stability wasn't tested in HSE06. In r²SCAN a vibration at Γ is imaginary, at 55i cm⁻¹."]}, "run_times": {"this_property": ["HSE06 single point (16 atoms, 24 k-points): 35 s on 16 vCPUs (AMD EPYC).", "HSE06 DFPT permittivity and Born charges with their ground state (16 atoms, 24 k-points): 8.9 min on 16 vCPUs (AMD EPYC).", "r²SCAN DFPT permittivity and Born charges with their ground state (16 atoms, 24 k-points): 47 s on 4 vCPUs (AMD EPYC).", "r²SCAN DFPT permittivity and Born charges with their ground state (16 atoms, 72 k-points, 360-point k-mesh for the field's response in a reduced basis): 2.9 min on 16 vCPUs (AMD EPYC).", "Together these used 3.3 vCPU-hours."]}}